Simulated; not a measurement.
{"formula": "SrMoO3(SeO3)", "space_group": "P-1", "property": "band gap under pressure", "method": {"name": "r²SCAN, from cells of slightly less and more volume with the shape and atoms relaxed, at 0 K", "program": "dft", "known_error": "In our tests of r²SCAN on nine mostly stiff crystals without moments, the gap's dE/d ln V was on average 1.0 eV from the measured one and its dE/dP 7 meV per GPa, though a soft crystal's error per GPa can be many times that."}, "notes": ["The remaining notes are on the crystal's structure and ground state.", "The gap in r²SCAN is typically 20 to 30% too narrow, by our tests."], "caution": "Some of these results are doubtful; see the notes after them.", "structure": {"cell": {"a": 6.861, "b": 7.229, "c": 10.826, "alpha": 80.73, "beta": 78.49, "gamma": 89.42}, "sites": [["Sr", "2i", 0.1571, 0.2111, 0.1537], ["Sr", "2i", 0.2606, 0.3604, 0.488], ["Mo", "2i", 0.3345, 0.0553, 0.7936], ["Mo", "2i", 0.3335, 0.5496, 0.8022], ["Se", "2i", 0.1214, 0.6918, 0.2143], ["Se", "2i", 0.2178, 0.8571, 0.528], ["O", "2i", 0.012, 0.109, 0.8051], ["O", "2i", 0.0187, 0.1817, 0.393], ["O", "2i", 0.0216, 0.4781, 0.8228], ["O", "2i", 0.0817, 0.6304, 0.3745], ["O", "2i", 0.2304, 0.7855, 0.8235], ["O", "2i", 0.2924, 0.0665, 0.9537], ["O", "2i", 0.3016, 0.0284, 0.6013], ["O", "2i", 0.3224, 0.4457, 0.9568], ["O", "2i", 0.3342, 0.6557, 0.5875], ["O", "2i", 0.3619, 0.3141, 0.7248], ["O", "2i", 0.4128, 0.3889, 0.2467], ["O", "2i", 0.4192, 0.0067, 0.2379]], "relaxed_in": "r²SCAN", "starting_structure": "a guess, made by putting other elements into another crystal's structure, and relaxing or resizing it with learned potentials"}, "values": {"gap_slope_with_pressure_meV_per_GPa": -6.5, "gap_slope_with_log_volume_eV": 0.33, "least_direct_gap_slope_with_log_volume_eV": 0.6, "hydrostatic_bulk_modulus_GPa": 51.8}, "ground_state": {"method": "r²SCAN", "program": "dft", "energy_above_hull_meV_per_atom": 0, "band_gap_eV": 2.66, "magnetic_order": "none"}, "notes_on_the_results": {"notes": ["With 2% less and more volume (steps of 0.02 in ln V), and the shape and atoms relaxed, the pressure changes by +1.09 and −0.99 GPa, which is a bulk modulus of 51.8 GPa. Each 1% of volume changes a by 0.32%, b by 0.12% and c by 0.59%, and the angles too.", "The r²SCAN gap changes by −6 meV when squeezed and by +7 meV when stretched, so dE/d ln V is 0.33 eV and dE/dP is −6.5 meV per GPa.", "The least direct gap changes by −12 meV when squeezed and by +12 meV when stretched, so its dE/d ln V is 0.60 eV and its dE/dP is −11.6 meV per GPa.", "A slope of under 1 eV in the volume is within the method's error, so even its sign is unsure."]}, "run_times": {"this_property": ["r²SCAN relaxation in a fixed cell, 9 runs (36 atoms, 90 k-points): from 59 s (5 steps) to 99 s (8 steps) on 16 vCPUs (AMD EPYC), summing to 13 min.", "r²SCAN single point with band energies, 3 runs (36 atoms, 24 k-points): from 18 s to 23 s (both of those: bands at 38 k-points) on 16 vCPUs (AMD EPYC), summing to 60 s.", "Together these used 3.7 vCPU-hours."]}}